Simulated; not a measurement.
{"series": "Core levels after adsorption of substituted benzenes on amorphous SiO₂ with 4.1 Si–CH₃ per nm²", "what_changes": "the substituent", "about": "These values are gathered from the members' own records, and the series may have further members that aren't given here. A pair of members is compared in the methods that have both. The methods disagree on it if two put it in opposite orders, each by more than any stated margin, and it's otherwise too close to tell if one is within that margin. Signs are counted likewise. A percentage is null where the mean size is within the margin. Agreement between methods doesn't show that they're right.", "quantities": [{"quantity": "shift of the named atom's line from the free molecule's, in eV", "methods_and_checks": ["Plane-wave PAW DFT in VASP 6.6.1, as the difference of total energies with and without a core hole, corrected on a surface for the hole's periodic images. Each functional takes the same structure, which r²SCAN+rVV10 in our DFT code relaxed, mostly from a learned potential's proposal. Each element's binding energies are tied to one measured line, so the functionals' agreement on their size shows little, and it's their changes between members that test them. The runs have a frozen core, and on our test molecules r²SCAN's 2p shifts of Al, Si, P and S were on average 6 to 7% larger than all-electron PySCF's, by up to 0.6 eV, and some metals' were off by as large a share or more. A small shift whose initial- and final-state parts nearly cancel can be off by a larger one. A member with unlike atoms of an element gives the sort that its note names. Unless the quantity names an element, that atom can be of another element from one member to the next, as the one that binds comes first. Outside metals each face has its own zero, its vacuum level, so a change of binding energy between faces includes that of their potentials, and spectra wouldn't show it as it stands. Members can differ in their site and coverage, and their own records have the known errors."], "members": [{"member": "aniline", "note": "1s of N in aniline (which has no bond to the surface), bonded to 2 H and C; counted from free aniline's N bonded to 2 H and C; its sort is unchecked against measurements", "r²SCAN": -1.64, "HSE06": -1.65, "PBEsol": -1.71}, {"member": "PhSH", "note": "2p3/2 of S in PhSH (which has no bond to the surface), bonded to H and C; counted from free PhSH's S bonded to H and C; its sort is unchecked against measurements", "r²SCAN": -1.09, "HSE06": -1.1, "PBEsol": -1.14}, {"member": "benzaldehyde", "note": "1s of O in benzaldehyde (which has no bond to the surface), bonded to C; counted from free benzaldehyde's O bonded to C; its sort is unchecked against measurements", "r²SCAN": -1.1, "HSE06": -1.14, "PBEsol": -1.16}], "agreement": {"margin": 0.1, "all methods": {"on_each_member's_sign": {"agree": 3, "disagree": 0}, "on_each_pair's_order": {"agree": 2, "disagree": 0, "too_close_to_tell": 1}}, "HSE06 against r²SCAN": {"on_each_member's_sign": {"agree": 3, "disagree": 0}, "on_each_pair's_order": {"agree": 2, "disagree": 0, "too_close_to_tell": 1}, "mean_difference": -0.02, "mean_absolute_difference_as_percent_of_the_mean_size": 1.6, "mean_absolute_difference_in_changes_between_members_as_percent_of_their_mean_size": 5.5}, "PBEsol against r²SCAN": {"on_each_member's_sign": {"agree": 3, "disagree": 0}, "on_each_pair's_order": {"agree": 2, "disagree": 0, "too_close_to_tell": 1}, "mean_difference": -0.06, "mean_absolute_difference_as_percent_of_the_mean_size": 4.7, "mean_absolute_difference_in_changes_between_members_as_percent_of_their_mean_size": 3.6}}}, {"quantity": "C 1s binding energy from the clean face's vacuum level, in eV", "methods_and_checks": ["Plane-wave PAW DFT in VASP 6.6.1, as the difference of total energies with and without a core hole, corrected on a surface for the hole's periodic images. Each functional takes the same structure, which r²SCAN+rVV10 in our DFT code relaxed, mostly from a learned potential's proposal. Each element's binding energies are tied to one measured line, so the functionals' agreement on their size shows little, and it's their changes between members that test them. The runs have a frozen core, and on our test molecules r²SCAN's 2p shifts of Al, Si, P and S were on average 6 to 7% larger than all-electron PySCF's, by up to 0.6 eV, and some metals' were off by as large a share or more. A small shift whose initial- and final-state parts nearly cancel can be off by a larger one. A member with unlike atoms of an element gives the sort that its note names. Unless the quantity names an element, that atom can be of another element from one member to the next, as the one that binds comes first. Outside metals each face has its own zero, its vacuum level, so a change of binding energy between faces includes that of their potentials, and spectra wouldn't show it as it stands. Members can differ in their site and coverage, and their own records have the known errors."], "members": [{"member": "aniline", "note": "1s of C in aniline (which has no bond to the surface), bonded to N and 2 C; its sort is unchecked against measurements", "r²SCAN": 290.1, "HSE06": 290.16, "PBEsol": 290.1}, {"member": "PhSH", "note": "1s of C in PhSH (which has no bond to the surface), bonded to 2 C and S; its sort is unchecked against measurements", "r²SCAN": 290.1, "HSE06": 290.15, "PBEsol": 290.15}, {"member": "benzaldehyde", "note": "1s of C in benzaldehyde (which has no bond to the surface), bonded to H, O and C; its sort is unchecked against measurements", "r²SCAN": 291.82, "HSE06": 292.01, "PBEsol": 291.7}], "agreement": {"margin": 0.1, "all methods": {"on_each_member's_sign": {"agree": 3, "disagree": 0}, "on_each_pair's_order": {"agree": 2, "disagree": 0, "too_close_to_tell": 1}}, "HSE06 against r²SCAN": {"on_each_member's_sign": {"agree": 3, "disagree": 0}, "on_each_pair's_order": {"agree": 2, "disagree": 0, "too_close_to_tell": 1}, "mean_difference": 0.1, "mean_absolute_difference_as_percent_of_the_mean_size": 0.0, "mean_absolute_difference_in_changes_between_members_as_percent_of_their_mean_size": 8.1}, "PBEsol against r²SCAN": {"on_each_member's_sign": {"agree": 3, "disagree": 0}, "on_each_pair's_order": {"agree": 2, "disagree": 0, "too_close_to_tell": 1}, "mean_difference": -0.0233, "mean_absolute_difference_as_percent_of_the_mean_size": 0.0, "mean_absolute_difference_in_changes_between_members_as_percent_of_their_mean_size": 9.9}}}]}